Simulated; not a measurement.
{"formula": "KZn2(BO3)Cl2", "space_group": "R32", "property": "point defect", "of": {"defect": "O vacancy"}, "method": {"name": "HSE06 supercell at one k-point, with the atoms held where r²SCAN left them after a search in PBEsol, and corrected for its size", "program": "VASP 6.6.1, with our DFT code for the band gap and the permittivities, and pydefect 0.10.1 for the correction", "known_error": "Seven anion vacancies' levels were 0.5 eV from measured ones on average."}, "notes": ["Charges from +2 to 0 were calculated, in a supercell of 54 atoms whose images lie 9.9 Å apart. There, at one mean-value k-point, away from Γ, VASP relaxed five defect structures with PBEsol, and then, with r²SCAN, the best at each charge that the defect held. A relaxation stops, often at its first step in the second functional, once it is predicted to gain under 4 meV more in the first or 8 meV in the second, and that gain is counted. One that runs out of steps may have up to 50 meV left. The size correction (after Kumagai and Oba) uses a static permittivity of 4.6 to 5.6 by axis.", "The remaining notes are on the crystal's structure and ground state.", "The gap in r²SCAN is typically 20 to 30% too narrow, by our tests."], "caution": "Some of these results are doubtful; see the notes after them.", "structure": {"cell": {"a": 4.948, "c": 26.383}, "sites": [["K", "3a", 0, 0, 0], ["Zn", "6c", 0, 0, 0.1944], ["B", "3b", 0, 0, 0.5], ["O", "9e", 0.2774, 0, 0.5], ["Cl", "6c", 0, 0, 0.2798]], "relaxed_in": "r²SCAN", "starting_structure": "a calculated one from the Materials Project"}, "values": {"host_band_gap_eV": 5.59, "stable_charges": [2, 0], "further_charges_may_be_stable": true, "transition_levels": [{"charges": "+2/0", "above_valence_band_eV": 2.35, "below_conduction_band_eV": 3.24}]}, "ground_state": {"method": "r²SCAN", "program": "our DFT code", "energy_above_hull_meV_per_atom": 0, "magnetic_order": "none"}, "notes_on_the_results": {"notes": ["VASP then ran HSE06 on three of the defect's structures and on the perfect cell, with the atoms held. Those are the states that were stable in r²SCAN or might become so, and the hybrid hasn't tested any other charge. The valence-band top is the perfect cell's highest level, moved by r²SCAN's step from its k-point to the true top, and the gap of 5.6 eV is HSE06's by our DFT code.", "As the Fermi level rises through the gap, the defect's charge goes from +2 to 0. (+2/0) lies 2.35 eV above the valence-band top and 3.24 eV below the conduction-band bottom. It takes more than one electron at once (negative U), and there the charge +1 lies 0.44 eV higher. No negative state was found to be stable in the gap.", "Counting from the valence-band top, the study from r²SCAN's energies, in the same gap, has (+2/0) at 2.22 eV.", "At a charge of +2, its nearest B (at first 1.37 Å away) moves about 0.6 Å outwards. At a charge of 0, its nearest B (at first 1.37 Å away) moves about 0.15 Å inwards.", "No run was made at a negative charge, since the search stops where PBEsol shows no level of the defect's own for more electrons, so such a state isn't ruled out.", "The study in r²SCAN has these doubts, which the hybrid hasn't tested. With the Fermi level at the valence-band top, Cl on O's site and a distant vacancy of Cl together cost 0.6 eV less, so there this vacancy may turn into such a pair.", "HSE06 often makes so wide a gap too narrow, by a few tenths of an eV or, in the widest, by over 2 eV, so levels may lie further from one edge or both than is given, and one just inside the true gap may be missed."]}, "run_times": {"this_property": ["Our DFT code, r²SCAN single point (9 atoms, 50 k-points): 5 s on 4 vCPUs (AMD EPYC).", "Our DFT code, HSE06 single point with band energies (9 atoms, 32 k-points, bands at 1 k-point): 23 s on 16 vCPUs (AMD EPYC).", "Our DFT code, r²SCAN single point with band energies (9 atoms, 108 k-points, bands at 4 k-points): 5 s on 4 vCPUs (AMD EPYC).", "Our DFT code, r²SCAN DFPT Γ-point phonons, permittivity and Born charges with their ground state (9 atoms, 50 k-points, further k-points of its own for the field's response): 16 s on 16 vCPUs (AMD EPYC).", "pydefect, finite-size charge corrections, 8 runs: 2 to 3 s each on 4 vCPUs, summing to 19 s.", "Its runs, timed or not, include those on the perfect crystal, and the semilocal search for the defect's structures."]}}